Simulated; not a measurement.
{"formula": "BaAl2H8", "space_group": "R-3m", "property": "orbital make-up of the electronic states", "method": {"name": "r²SCAN, with Löwdin's projections of the states", "program": "our DFT code", "known_error": "In our tests on 61 crystals, our DFT code and VASP agreed within 0.05 eV on a centre and 1 point on a share nine times in ten, but another choice of orbitals often changes a share by 10 to 60% of itself, and typically moves a centre by 0.1 eV, or by 0.3 for an early metal's d and 0.7 for a metal's p."}, "notes": ["Our DFT code projects the states on free atoms' orbitals, made orthogonal by Löwdin's method, and our own script averages over energy, so counts and shares are approximate.", "A shell's centre is the mean energy of the middle 80% of its filled states, over all its element's atoms, and its marks are the means around their 10% and 90% points. Its count includes its share of the bonds, so a formally empty shell has one too.", "Energies are from the valence-band top, and states are counted down to −12 eV, or −17 for Ba 5p and Al 3p. A shell may have gaps between its marks, so its centre is a mean and needn't be a level. Weight in a distant band can pull a mark far out, and the centre too.", "The shares of the highest filled and the lowest empty state are means over any states that are degenerate with them. Those within 0.3 eV can differ, since a flatter band nearby can outweigh that state.", "The rest of the states lies in shells that aren't named, such as most elements' outer s, or in no orbital, as between the atoms. Most metals' empty p shells aren't projected on, so their neighbours' counts and shares take in part of that weight.", "The empty d shell of Ba is projected on for the shares, and not for the counts.", "The d shell of Ba is wide enough to take in part of the neighbours' states, so its weight in the filled states can be too high.", "These states are calculated without spin–orbit coupling, which would split Ba 5p.", "The remaining notes are on the crystal's structure and ground state.", "The gap in r²SCAN is typically 20 to 30% too narrow, by our tests."], "values": {"filled_shells": {"Ba 5p": {"electrons_per_atom": 6.0, "centre_eV": -11.38, "lower_mark_eV": -11.5, "upper_mark_eV": -10.7}, "Al 3p": {"electrons_per_atom": 1.9, "centre_eV": -1.45, "lower_mark_eV": -3.2, "upper_mark_eV": -0.4}, "H 1s": {"electrons_per_atom": 1.3, "centre_eV": -1.82, "lower_mark_eV": -4.8, "upper_mark_eV": -0.4}}, "shares_within_0.3_eV_of_the_valence_band_top_percent": {"H 1s": 70, "Al 3p": 25, "Ba 5d": 2, "the rest": 2}, "shares_within_0.3_eV_of_the_conduction_band_bottom_percent": {"Ba 5d": 60, "Al 3p": 19, "H 1s": 5, "the rest": 16}, "shares_of_the_highest_filled_state_percent": {"H 1s": 73, "Al 3p": 24, "the rest": 2}, "shares_of_the_lowest_empty_state_percent": {"Ba 5d": 61, "Al 3p": 10, "H 1s": 1, "the rest": 28}}, "structure": {"cell": {"a": 5.182, "c": 18.701}, "sites": [["Ba", "3a", 0, 0, 0], ["Al", "6c", 0, 0, 0.2274], ["H", "6c", 0, 0, 0.1412], ["H", "18h", 0.1677, 0.8323, 0.404]], "relaxed_in": "r²SCAN", "starting_structure": "a calculated one from the Alexandria database"}, "ground_state": {"method": "r²SCAN", "program": "our DFT code", "energy_above_hull_meV_per_atom": 39, "magnetic_order": "none"}, "notes_on_the_results": {"notes": ["The highest energy at which Ba 5p holds most of the states is −11.24 eV, and the next band begins 5.20 eV above that."]}, "run_times": {"this_property": ["Our DFT code, r²SCAN single point with density of states, 2 runs (11 atoms, 6×6×6 k-mesh, 13×13×13 k-mesh for the density of states): 9 s each on 16 vCPUs (Intel Xeon).", "Of these, the runs added for the analysis of the shells (methods run: r²SCAN) used 2.4 vCPU-minutes.", "Of these, the runs added for the analysis of the band edges (methods run: r²SCAN) used 2.4 vCPU-minutes.", "A calculation may also rest on runs that weren't added for it."]}}